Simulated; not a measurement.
{"formula": "Ga2S3", "space_group": "R-3m", "property": "effective masses", "method": {"name": "r²SCAN+rVV10 without spin–orbit coupling or phonons, as the bare bands' conductivity masses, averaged over each edge's carriers at 300 K", "program": "The DFT code and BoltzTraP2 26.3.1"}, "notes": ["A carrier's mass is the harmonic mean over directions.", "The distance to the next band is the least at one k-point, among the states within 0.1 eV of the edge.", "Coordinates of k are in the reciprocal axes of the conventional cell."], "caution": "Some of these results are doubtful; see the notes after them.", "structure": {"cell": {"a": 3.527, "c": 26.259}, "sites": [["Ga", "6c", 0, 0, 0.3979], ["S", "3a", 0, 0, 0], ["S", "6c", 0, 0, 0.2256]], "relaxed_in": "r²SCAN+rVV10", "starting_structure": "a calculated one from the Materials Cloud three-dimensional crystals database, as copied in the data set Massive Atomic Diversity"}, "values": {"electron_mass_mₑ": 0.26, "electron_masses_by_direction_mₑ": {"in the ab plane": 0.24, "along c": 0.32}, "electron_density_of_states_mass_mₑ": 0.6, "effective_density_of_conduction_states_at_300_K_per_cm3": 1.2e+19, "conduction_bottom_at": "zone-boundary point k = (0.5, 0, 0.5)", "distance_to_the_next_conduction_band_eV": 2.86, "hole_mass_mₑ": 0.86, "hole_masses_by_direction_mₑ": {"in the ab plane": 2.9, "along c": 0.36}, "hole_density_of_states_mass_mₑ": 4.9, "effective_density_of_valence_states_at_300_K_per_cm3": 2.8e+20, "valence_top_at": "near k = (0.09, 0.09, 0)", "distance_to_the_next_valence_band_eV": 0.06}, "ground_state": {"method": "r²SCAN+rVV10", "program": "dft", "energy_above_hull_meV_per_atom": 145, "magnetic_order": "none"}, "notes_on_the_results": {"notes": ["The gap of these bands, 0.51 eV, is well under HSE06's with spin–orbit coupling, 1.01, so a light band's mass is probably too light.", "The remaining notes are on the crystal's structure and ground state.", "The crystal lies 145 meV per atom above another structure of this formula, a measured one (COD 8101056) in space group Cc.", "At its size, the gap in r²SCAN+rVV10 is typically 20 to 40% too narrow, by our tests, and can be under half the real one."], "on_the_method": {"known_error": "These bands' gap is far from HSE06's, which our tests don't cover, and a light band's mass can then be off by a factor of two or more."}}, "run_times": {"this_property": ["r²SCAN+rVV10 single point with band energies, 3 runs (5 atoms, 338 k-points): from 4 s (bands at 72 k-points) to 7 s (bands at 261 k-points) on 4 vCPUs (AMD EPYC), summing to 18 s.", "r²SCAN+rVV10 single point with band energies, 2 runs (5 atoms, 338 k-points, bands at 320 k-points): 5 to 6 s each on 16 vCPUs (Intel Xeon).", "BoltzTraP2, band interpolation and Boltzmann transport (5 atoms, 5 bands, 582 irreducible k-points): 11 s on 4 vCPUs (AMD EPYC).", "Together these used 4.9 vCPU-minutes."]}}